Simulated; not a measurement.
{"formula": "Ni7Pt5", "space_group": "Pmmm", "property": "magnetic moments under pressure", "method": {"name": "r²SCAN, from cells of slightly less and more volume with the shape and atoms relaxed, at 0 K", "program": "dft", "known_error": "In our tests of r²SCAN on three strongly magnetic metals, the net moment's fall with pressure was within 12% of the measured one in two of them, but three times too small in YFe₂, and in 29 crystals whose d ln m/d ln V was 1 or more, another meta-GGA found no magnetic order in half, and typically differed by a factor of two in the rest."}, "notes": ["The values leave out spin–orbit coupling.", "The remaining notes are on the crystal's structure and ground state.", "Another structure of this formula, one from Alexandria in space group P2, lies 12 meV per atom below the crystal.", "r²SCAN can give a metal moments that are too large, or that the real one lacks, and can choose the wrong order."], "caution": "Some of these results are doubtful; see the notes after them.", "values": {"log_moment_slope_with_log_volume": 0.68, "hydrostatic_bulk_modulus_GPa": 228}, "structure": {"cell": {"a": 3.692, "b": 5.27, "c": 7.887}, "sites": [["Ni", "1a", 0, 0, 0], ["Ni", "2r", 0, 0.5, 0.3254], ["Ni", "4v", 0.5, 0.2505, 0.1597], ["Pt", "1e", 0, 0.5, 0], ["Pt", "2p", 0.5, 0.2564, 0.5], ["Pt", "2q", 0, 0, 0.3138]], "relaxed_in": "r²SCAN", "starting_structure": "a calculated one from the Alexandria database"}, "ground_state": {"method": "r²SCAN", "program": "dft", "energy_above_hull_meV_per_atom": 36, "magnetic_order": "ferromagnetic"}, "notes_on_the_results": {"notes": ["With 2% less and more volume (steps of 0.02 in ln V), and the shape and atoms relaxed, in the same magnetic order, the pressure changes by +4.80 and −4.31 GPa, which is a bulk modulus of 228 GPa. Each 1% of volume changes a by 0.34%, b by 0.33% and c by 0.33%.", "The integral of the spin density's size, which is 0.78 μB per atom, changes by −1.41% when squeezed and by +1.29% when stretched, so d ln m/d ln V is 0.68. The net moment changes by −0.096 and +0.086 μB per formula unit.", "Its elastic constants didn't settle whether the structure is mechanically stable, and these results are for it with its symmetry kept."]}, "run_times": {"this_property": ["r²SCAN relaxation in a fixed cell, 8 runs (12 atoms, 560 k-points, spin-polarised): from 75 s (2 steps) to 1.8 min (3 steps) on 16 vCPUs (Intel Xeon), summing to 12 min."]}}